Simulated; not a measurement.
{"title": "HF breaking the last Si–Si back bond of (*Si)SiH₃, on Si(111), with one H on each top Si atom", "sort": "cleavage of the last back bond", "process": "chemical etching, by neutral molecules or atoms in a vacuum, with no ions, light or solvent", "equation": "(*Si)SiH₃ + HF(g) → *SiH + SiH₃F(g)", "notation": "A star marks an atom that is bound to the rest of the solid, a dot a dangling bond, and (g) one molecule or atom in the gas.", "surface": "Si(111), with one H on each top Si atom. In place of one H, a further Si atom with H, H and H was bound to the surface.", "molecules": ["HF, hydrogen fluoride"], "series": [{"series": "A molecule breaks one of a surface atom's bonds (the proton's relay: none; the surface: Si(111), with one H on each top Si atom; the site: 1; the bond: to *Si (a back bond); the atom's end groups: H₃; the atom's bonds to the solid: 1; the added atom: Si)", "what_changes": "the etchant", "here": "HF"}, {"series": "A molecule breaks one of a surface atom's bonds (the etchant: HF; the surface: Si(111), with one H on each top Si atom; the site: 1; the bond: to *Si (a back bond); the atom's end groups: H₃; the atom's bonds to the solid: 1; the added atom: Si)", "what_changes": "the proton's relay", "here": "none"}, {"series": "A molecule breaks one of a surface atom's bonds (the etchant: HF; the proton's relay: none; the surface: Si(111), with one H on each top Si atom; the site: 1; the bond: to *Si (a back bond); the atom's bonds to the solid: 1; the added atom: Si)", "what_changes": "the atom's end groups", "here": "H₃"}], "method": {"slab": "The slab was cut from the bulk crystal, with 3 bilayers and an H-capped back. The lowest bilayer and its H are held. For this record DFT relaxed all but the 27 held atoms of the slab's 75 (Si₅₅H₂₀), in a periodic cell of 11.53 by 11.53 Å at 120° (1.15 nm²) that is 27.5 Å high.", "dft": "Plane-wave PAW DFT, with a cutoff of 570 eV (around which the plane waves fade out), a 2×2 mesh of k-points shifted from Γ by 0.5 and 0.5 of a step, Gaussian smearing of 0.01 eV and a dipole correction. Each gas is one molecule in a box, at the same cutoff. Structures were converged on r²SCAN+rVV10's own forces, to 0.03 eV/Å unless a doubt says otherwise, by our optimiser, in which a learned potential only chooses the next point. Each energy is then a single point with a search for lower electronic states, magnetic ones included. The values in HSE06-D3(BJ), rev-vdW-DF2, RPBE and ωB97M-V are such single points on r²SCAN+rVV10's structures, and not those methods' own minima or saddles. RPBE has no dispersion term, so can put a state that dispersion binds, as it does a large adsorbed molecule, far too high.", "search": "Paths were searched with the potential PET-MAD (PET-MAD-S 1.6, learned from r²SCAN without spin), with D3(BJ) added. From 1 choice of reacting atoms it relaxed 112 poses with the bonds half made, tried to climb from 16 of them to saddles, and drove the bonds from 10 other starts, and found 26 paths, repeats included. 2 of the lowest paths were then tried in DFT. The record gives one that runs downhill from the gas if there is one, and otherwise the lowest, preferring those without side reactions. Each saddle has a negative curvature in DFT, and was followed down on both sides. A lower path, or another reaction altogether, may exist. Any barrier between the gas and the path's start wasn't searched for in DFT. Beside those counts, a second search from 40 new starts, with another learned potential, offered DFT one further path. The lowest product was also sought by a second search, from new starts.", "clusters": "A value “on a cluster” is the slab's in ωB97M-V, plus the named method's less ωB97M-V's on H13FSi5, which is cut from each structure around the reacting atoms, with H on its 9 cut bonds. A gas is its own cluster. Those runs are the DFT code's, all-electron and scalar-relativistic, with the functionals in x2c-TZVPPall with added diffuse functions, and with no counterpoise correction. CCSD(T) is on restricted Hartree–Fock orbitals, with a frozen core and frozen natural orbitals, in x2c-TZVPPall, and MP2 adds the step to x2c-QZVPPall with diffuse functions, without extrapolating. Whatever the cluster leaves out, such as most of a molecule's binding by dispersion, stays the hybrid's. As a test of the cut, the change from r²SCAN+rVV10 to ωB97M-V in the barrier differs by 0.02 eV between cluster and slab, or 2% of that value.", "zero_point_terms": "They are harmonic, from the vibrations of 10 atoms at and around the reacting bonds, with all the others held.", "warnings": "The optimiser's points go through the program's interface for dynamics, which can warn of a trajectory's energy whenever the search jumps to an unrelated structure. A real change of electronic state at a given structure shows against its single point, and is then listed as a doubt."}, "known_errors": ["Where 17 saddles from the same search were set against experiments, mostly for small molecules on silicon and metals, r²SCAN+rVV10's energy from the gas was off by 0.38 eV on average (70% of their mean size), and too low in 16. Against seven measured activation energies of eliminations from silanes, halodisilanes and germanes in the gas, r²SCAN+rVV10 with zero-point terms was off by 0.18 eV on average (8%), and missed our mark on the changes between like reactions (0.28 eV off, or about 100% of their mean size). On those molecules ωB97M-V (7%) and CCSD(T) (5%) met our marks. The highest step of one atom's removal didn't predict the measured activation energies of eight whole etches of Si and SiO₂, and missed our mark. Three of those, all by halogens or their atoms, had a stage for which no path to a stable product was found, and the other five were off by 0.8 eV on average (about 80%).", "In a random 44 steps with a whole barrier, a harder search from another seed moved that by a mean 0.04 eV (3%), and lowered no highest saddle by over 0.05 eV, but in two it found only a barrier 0.3 or 0.5 eV (5 or 48%) higher. Of eight with a partial or stray path, it lowered one by 1.05 eV (75% of those barriers' mean). Of 11 with no barrier, it gave a saddle in one. ", "Energies are electronic ones, extrapolated to no smearing, with no zero-point, thermal or entropy terms and no spin–orbit coupling. They hold for this slab and coverage, and the slab's size wasn't varied for this case."], "reacting_bonds": {"mechanism_searched": "The reacting Si atom gains F, and the Si atom from which it parts gains H.", "site_and_mechanism": "directly", "bonds_to_form": ["Si72–F76", "Si46–H77"], "bonds_to_break": ["F76–H77", "Si72–Si46"]}, "outcome": "One saddle was found on the path.", "values": [{"quantity": "barrier", "definition": "The energy of the saddle less that of the adsorbed complex. The path itself starts 0.05 eV above the latter, and no barrier between those two was calculated.", "eV": {"r²SCAN+rVV10": 1.44, "CCSD(T) on a cluster": 1.77, "HSE06-D3(BJ)": 1.59, "rev-vdW-DF2": 1.41, "RPBE": 1.56, "ωB97M-V": 1.62}, "agreement": "The slab's 4 methods with dispersion span 0.21 eV, or 15% of r²SCAN+rVV10's value.", "zero_point_term_to_add_eV": {"r²SCAN+rVV10": -0.08}}, {"quantity": "saddle's energy from the gas", "definition": "The energy of the saddle less that of the reactants apart. It's negative where the saddle lies below the gas's level.", "eV": {"r²SCAN+rVV10": 1.28, "CCSD(T) on a cluster": 1.65, "HSE06-D3(BJ)": 1.45, "rev-vdW-DF2": 1.27, "RPBE": 1.59, "ωB97M-V": 1.5}, "agreement": "The slab's 4 methods with dispersion agree on the sign, and span 0.23 eV, or 18% of r²SCAN+rVV10's value. RPBE, without dispersion, has the same sign as r²SCAN+rVV10.", "zero_point_term_to_add_eV": {"r²SCAN+rVV10": -0.04}}, {"quantity": "reverse barrier", "definition": "The energy of the saddle less that of the path's end.", "eV": {"r²SCAN+rVV10": 2.35, "CCSD(T) on a cluster": 2.73, "HSE06-D3(BJ)": 2.32, "rev-vdW-DF2": 2.25, "RPBE": 2.53, "ωB97M-V": 2.61}, "agreement": "The slab's 4 methods with dispersion span 0.36 eV, or 15% of r²SCAN+rVV10's value.", "zero_point_term_to_add_eV": {"r²SCAN+rVV10": -0.08}}, {"quantity": "adsorption energy", "definition": "The energy of the adsorbed complex less that of the reactants apart. It's negative where the gas binds, before it reacts. Only places near the reacting sites were searched.", "eV": {"r²SCAN+rVV10": -0.16, "CCSD(T) on a cluster": -0.11, "HSE06-D3(BJ)": -0.14, "rev-vdW-DF2": -0.14, "RPBE": 0.02, "ωB97M-V": -0.12}, "agreement": "The slab's 4 methods with dispersion agree on the sign, and span 0.04 eV, or 25% of r²SCAN+rVV10's value.", "zero_point_term_to_add_eV": {"r²SCAN+rVV10": 0.04}}, {"quantity": "reaction energy", "definition": "The energy of the products apart less that of the reactants apart. It's negative where the step releases energy. The surface after was relaxed from this path's end, and may not be in its lowest form.", "eV": {"r²SCAN+rVV10": -0.98, "CCSD(T) on a cluster": -0.95, "HSE06-D3(BJ)": -0.7, "rev-vdW-DF2": -0.88, "RPBE": -1.02, "ωB97M-V": -0.98}, "agreement": "The slab's 4 methods with dispersion agree on the sign, and span 0.28 eV, or 29% of r²SCAN+rVV10's value. RPBE, without dispersion, has the same sign as r²SCAN+rVV10.", "zero_point_term_to_add_eV": {"r²SCAN+rVV10": 0.02}}, {"quantity": "reaction energy before anything leaves", "definition": "The energy of the path's end less that of the reactants apart.", "eV": {"r²SCAN+rVV10": -1.07, "CCSD(T) on a cluster": -1.08, "HSE06-D3(BJ)": -0.87, "rev-vdW-DF2": -0.98, "RPBE": -0.94, "ωB97M-V": -1.11}, "agreement": "The slab's 4 methods with dispersion agree on the sign, and span 0.24 eV, or 22% of r²SCAN+rVV10's value. RPBE, without dispersion, has the same sign as r²SCAN+rVV10.", "zero_point_term_to_add_eV": {"r²SCAN+rVV10": 0.03}}, {"quantity": "desorption energy of what leaves", "definition": "The energy of the products apart less that of the path's end. It includes the surface's relaxation afterwards, and no barrier to it was searched for.", "eV": {"r²SCAN+rVV10": 0.09, "CCSD(T) on a cluster": 0.12, "HSE06-D3(BJ)": 0.17, "rev-vdW-DF2": 0.11, "RPBE": -0.08, "ωB97M-V": 0.13}, "agreement": "The slab's 4 methods with dispersion agree on the sign, and span 0.08 eV. RPBE, without dispersion, has the opposite sign to r²SCAN+rVV10.", "zero_point_term_to_add_eV": {"r²SCAN+rVV10": -0.01}}], "rate_constants": {"about": "log₁₀ of rates in s⁻¹ over one saddle at one site, by harmonic transition-state theory. Each takes its method's energies, and r²SCAN+rVV10's quantum vibrations of the atoms that the zero-point terms cover, with those under 50 cm⁻¹ raised to that. The spread is that of the methods with dispersion. It isn't the whole error, since tunnelling, other paths, anharmonic motion and the other atoms' entropy are left out. None is given where a barrier is too low for the theory, or from a molecule that the method binds by under 3kT. They haven't been checked against measurements, and aren't rates of growth or etching.", "tables": [{"of": "From the gas over the saddle. It's for a free site and an ideal gas at 1 Torr, and holds while adsorbed molecules mostly desorb again. None is given where they would mostly fill the site.", "rates": [{"celsius": 25, "log10_per_second": {"r²SCAN+rVV10": -17.9, "CCSD(T) on a cluster": -24.2, "HSE06-D3(BJ)": -20.8, "rev-vdW-DF2": -17.8, "RPBE": -23.1, "ωB97M-V": -21.6}, "spread_in_decades": 6.4}, {"celsius": 250, "log10_per_second": {"r²SCAN+rVV10": -9.1, "CCSD(T) on a cluster": -12.7, "HSE06-D3(BJ)": -10.8, "rev-vdW-DF2": -9.0, "RPBE": -12.0, "ωB97M-V": -11.2}, "spread_in_decades": 3.7}, {"celsius": 600, "log10_per_second": {"r²SCAN+rVV10": -4.3, "CCSD(T) on a cluster": -6.5, "HSE06-D3(BJ)": -5.3, "rev-vdW-DF2": -4.3, "RPBE": -6.1, "ωB97M-V": -5.6}, "spread_in_decades": 2.2}]}, {"of": "From the adsorbed complex over the saddle. The molecule can desorb instead, so this doesn't rank gases by how readily they react.", "rates": [{"celsius": 25, "log10_per_second": {"r²SCAN+rVV10": -11.3, "CCSD(T) on a cluster": null, "HSE06-D3(BJ)": -13.9, "rev-vdW-DF2": -10.8, "RPBE": null, "ωB97M-V": -14.4}}]}, {"of": "Backwards from the path's end over the saddle. The molecule can desorb instead, so this doesn't rank gases by how readily they react.", "rates": [{"celsius": 25, "log10_per_second": {"r²SCAN+rVV10": -27.0, "CCSD(T) on a cluster": -33.4, "HSE06-D3(BJ)": -26.5, "rev-vdW-DF2": -25.3, "RPBE": null, "ωB97M-V": -31.3}, "spread_in_decades": 8.1}, {"celsius": 250, "log10_per_second": {"r²SCAN+rVV10": null, "CCSD(T) on a cluster": null, "HSE06-D3(BJ)": -10.2, "rev-vdW-DF2": null, "RPBE": null, "ωB97M-V": null}}]}]}, "notes": ["A separate search over sites and conformers found no product of this equation alone that lies more than 0.05 eV below this path's."], "states": {"about": "All of these are r²SCAN+rVV10's, unless a key names another method. An atom's number is its place in the cell, and a bonded neighbour is any atom within about 1.3 times the sum of the covalent radii, which at a saddle can be a mere contact. Energies count from the surface before the step, with any arriving gas far away. An imaginary wavenumber is from DFT's curvature along a direction that the optimiser's model gave, so its size is a lower limit. Stiff vibrations are the harmonic ones above 1300 cm⁻¹, of the atoms around the reacting bonds alone. Bader's charges are left out where their basins were doubtful, and on a slab with covalent bonds between like atoms, where their signs can mislead. Löwdin's are on another scale, and are too positive by the electrons that their orbitals miss, as their mean shows. A slab's gap and edges are those of the whole thin slab at its k-points, surface states and underside included, so they aren't the material's own. Those points omit Γ, so they can overstate even the slab's gap, and serve only to compare states. Where a molecule has no bound empty level, its LUMO is a state of its box. The dipole is the whole cell's, and is positive where its positive end is on top.", "in_order": [{"state": "the surface before the step", "is": "a minimum", "lengths_Å": {"Si72–Si46": 2.34}, "stiff_vibrations_per_cm": [2202, 2212, 2212], "bonded_neighbours_Å": {"Si46": "Si72 2.34, Si37 2.35, Si45 2.35, Si43 2.35", "Si72": "H73 1.49, H74 1.49, H75 1.49, Si46 2.34"}, "loewdin_charges_e": {"Si46": 0.01, "Si72": 0.4, "mean of all atoms": 0.04}, "gap_eV": {"r²SCAN+rVV10": 1.42, "HSE06-D3(BJ)": 1.85}, "band_edges_from_the_vacuum_eV": {"r²SCAN+rVV10": {"highest_filled": -5.04, "lowest_empty": -3.62}, "HSE06-D3(BJ)": {"highest_filled": -5.28, "lowest_empty": -3.43}}, "dipole_e_Å": 0.0}, {"state": "the arriving gas", "is": "a molecule of HF", "lengths_Å": {"F76–H77": 0.92}, "stiff_vibrations_per_cm": [4095], "bonded_neighbours_Å": {"F76": "H77 0.92", "H77": "F76 0.92"}, "loewdin_charges_e": {"F76": -0.46, "H77": 0.53, "mean of all atoms": 0.04}, "homo_lumo_gap_eV": {"r²SCAN+rVV10": 9.73, "HSE06-D3(BJ)": 10.74}}, {"state": "the adsorbed complex", "is": "a minimum off the path, the lowest that was found with the gas whole, which may lie at another site", "energy_eV": -0.16, "lengths_Å": {"F76–H77": 0.93, "H77–H66": 1.62, "H77–Si49": 2.76}, "stiff_vibrations_per_cm": [2202, 2214, 2221, 3813], "bonded_neighbours_Å": {"Si49": "H66 1.51, Si39 2.34, Si40 2.35, Si37 2.35", "H66": "Si49 1.51", "F76": "H77 0.93", "H77": "F76 0.93"}, "loewdin_charges_e": {"Si49": 0.16, "H66": -0.1, "F76": -0.46, "H77": 0.49, "mean of all atoms": 0.04}, "gap_eV": {"r²SCAN+rVV10": 1.42, "HSE06-D3(BJ)": 1.85}, "dipole_e_Å": -0.19}, {"state": "the path's start", "is": "a minimum", "energy_eV": -0.1, "lengths_Å": {"Si72–F76": 3.86, "Si46–H77": 4.46, "F76–H77": 0.92, "Si72–Si46": 2.34}}, {"state": "the saddle", "is": "a saddle", "energy_eV": 1.28, "lengths_Å": {"Si72–F76": 1.95, "Si46–H77": 1.79, "F76–H77": 1.22, "Si72–Si46": 2.59}, "angles_deg": {"H77–F76–Si72": 64, "Si46–Si72–F76": 81, "F76–H77–Si46": 170, "Si72–Si46–H77": 44}, "imaginary_wavenumber_per_cm": 1023, "stiff_vibrations_per_cm": [1407, 2073, 2231, 2258], "bonded_neighbours_Å": {"Si46": "H77 1.79, Si45 2.35, Si43 2.35, Si37 2.36, Si72 2.59", "Si72": "H75 1.48, H74 1.48, H73 1.51, H77 1.80, F76 1.95, Si46 2.59", "F76": "H77 1.22, Si72 1.95", "H77": "F76 1.22, Si46 1.79, Si72 1.80"}, "loewdin_charges_e": {"Si46": 0.01, "Si72": 0.76, "F76": -0.48, "H77": 0.25, "mean of all atoms": 0.04}, "gap_eV": {"r²SCAN+rVV10": 1.43, "HSE06-D3(BJ)": 1.86}, "dipole_e_Å": -0.14}, {"state": "the path's end", "is": "a minimum", "energy_eV": -1.07, "lengths_Å": {"Si72–F76": 1.6, "Si46–H77": 1.49, "F76–H77": 2.69, "Si72–Si46": 4.55}, "stiff_vibrations_per_cm": [2169, 2244, 2250, 2257], "bonded_neighbours_Å": {"Si46": "H77 1.49, Si37 2.34, Si45 2.35, Si43 2.35", "Si72": "H73 1.48, H75 1.48, H74 1.48, F76 1.60", "F76": "Si72 1.60", "H77": "Si46 1.49"}, "loewdin_charges_e": {"Si46": 0.15, "Si72": 1.09, "F76": -0.49, "H77": -0.05, "mean of all atoms": 0.04}, "gap_eV": {"r²SCAN+rVV10": 1.42, "HSE06-D3(BJ)": 1.85}, "dipole_e_Å": 0.02}, {"state": "the surface after the step", "is": "a minimum", "lengths_Å": {"Si46–H77": 1.5}, "stiff_vibrations_per_cm": [2145], "bonded_neighbours_Å": {"Si46": "H77 1.50, Si37 2.35, Si45 2.35, Si43 2.35", "H77": "Si46 1.50"}, "loewdin_charges_e": {"Si46": 0.15, "H77": -0.05, "mean of all atoms": 0.04}, "gap_eV": {"r²SCAN+rVV10": 1.42, "HSE06-D3(BJ)": 1.85}, "band_edges_from_the_vacuum_eV": {"r²SCAN+rVV10": {"highest_filled": -5.04, "lowest_empty": -3.62}, "HSE06-D3(BJ)": {"highest_filled": -5.27, "lowest_empty": -3.43}}, "dipole_e_Å": 0.0}, {"state": "the leaving gas", "is": "a molecule of SiH₃F", "lengths_Å": {"Si72–F76": 1.6}, "stiff_vibrations_per_cm": [2248, 2252, 2253], "bonded_neighbours_Å": {"Si72": "H73 1.48, H75 1.48, H74 1.48, F76 1.60", "F76": "Si72 1.60"}, "loewdin_charges_e": {"Si72": 1.1, "F76": -0.5, "mean of all atoms": 0.06}, "homo_lumo_gap_eV": {"r²SCAN+rVV10": 8.01, "HSE06-D3(BJ)": 8.6}}]}, "structures": {"about": "Positions in Å of the reacting groups and the atoms that hold them, with the vacuum along +z. The minima and saddles are r²SCAN+rVV10's. The slab is periodic in its plane, so two bonded atoms may be printed a cell apart.", "the path's start": "Si37 5.76 5.54 13.76; Si43 1.93 5.54 13.77; Si45 3.84 2.22 13.77; Si46 3.85 4.44 14.55; Si72 3.88 4.45 16.90; H73 2.67 3.76 17.42; H74 5.10 3.76 17.38; H75 3.89 5.86 17.38; F76 7.07 6.30 18.03; H77 7.00 6.28 17.11", "the saddle": "Si37 5.77 5.55 13.74; Si43 1.91 5.56 13.79; Si45 3.85 2.20 13.79; Si46 3.84 4.44 14.52; Si72 3.26 4.10 17.01; H73 2.12 3.44 16.28; H74 3.85 2.96 17.75; H75 2.57 5.17 17.76; F76 4.94 5.07 17.23; H77 4.59 4.87 16.08", "the path's end": "Si37 5.77 5.55 13.76; Si43 1.92 5.55 13.77; Si45 3.84 2.22 13.77; Si46 3.85 4.44 14.53; Si72 2.36 3.55 18.74; H73 1.92 3.32 17.34; H74 2.66 2.26 19.40; H75 1.32 4.29 19.48; F76 3.69 4.43 18.71; H77 3.89 4.46 16.02"}, "run_times": ["relaxations with the learned potential PET-MAD and D3(BJ) (75 atoms): 42 s on 8 vCPUs (AMD EPYC).", "r²SCAN+rVV10 relaxation, with the learned potential PET-MAD choosing the steps, 9 runs (72 to 77 atoms): 27 to 59 s each on 16 vCPUs (AMD EPYC, Intel Xeon).", "r²SCAN+rVV10 single point, with a search for lower electronic states, 12 runs (72 to 77 atoms): 50 to 133 s each on 16 vCPUs (AMD EPYC, Intel Xeon).", "search for the step's paths with the learned potential PET-MAD and D3(BJ) (77 atoms): 483 s on 16 vCPUs (Intel Xeon).", "starts for a second search with the learned potential PET-MAD and D3(BJ) (77 atoms): 159 s on 8 vCPUs (Intel Xeon).", "searches for saddles and their ends with a learned potential, and not DFT (77 atoms): 48 s on one shared H100.", "single points on a second search's paths with the learned potential PET-MAD and D3(BJ) (77 atoms): 31 s on 4 vCPUs (Intel Xeon).", "r²SCAN+rVV10 relaxation of a molecule in the DFT code, with the learned potential PET-MAD choosing the steps, 3 runs (2 to 5 atoms): 11 to 27 s each on 8 vCPUs (AMD EPYC).", "r²SCAN+rVV10 single point of a molecule in the DFT code, with a search for lower electronic states, 3 runs (2 to 5 atoms): 17 to 45 s each on 8 vCPUs (AMD EPYC).", "r²SCAN+rVV10 search for saddles and their ends in the DFT code, with the learned potential PET-MAD choosing the steps (77 atoms): 854 s on 16 vCPUs (Intel Xeon).", "search for the lowest product with the learned potential PET-MAD and D3(BJ) (77 atoms): 87 s on 16 vCPUs (AMD EPYC).", "first guesses at the step's saddles with the learned potential PET-MAD and D3(BJ) (77 atoms): 277 s on 16 vCPUs (AMD EPYC).", "relaxations with a learned potential, and not DFT (72 atoms): 14 s on one shared H100.", "checks of the proposed structures with the learned potential PET-MAD and D3(BJ) (77 atoms): 16 s on 8 vCPUs (Intel Xeon).", "rev-vdW-DF2 single point of a molecule in the DFT code, with a search for lower electronic states, 2 runs (2 to 5 atoms): 9 to 12 s each on 8 vCPUs (AMD EPYC).", "RPBE single point of a molecule in the DFT code, with a search for lower electronic states, 2 runs (2 to 5 atoms): 6 to 7 s each on 8 vCPUs (AMD EPYC).", "HSE06-D3(BJ) single point of a molecule in the DFT code, with a search for lower electronic states, 2 runs (2 to 5 atoms): 12 to 22 s each on 8 vCPUs (AMD EPYC).", "ωB97M-V single point of a molecule in the DFT code, with a search for lower electronic states, 2 runs (2 to 5 atoms): 30 to 35 s each on 8 vCPUs (AMD EPYC).", "rev-vdW-DF2 single point, with a search for lower electronic states (75 atoms): 36 s on 16 vCPUs (AMD EPYC).", "RPBE single point, with a search for lower electronic states (75 atoms): 30 s on 16 vCPUs (AMD EPYC).", "HSE06-D3(BJ) single point, with a search for lower electronic states (75 atoms): 14 s on one H200.", "ωB97M-V single point, with a search for lower electronic states (75 atoms): 38 s on one H200.", "rev-vdW-DF2 single points on 4 structures in the DFT code, with a search for lower electronic states (77 atoms): 231 s on 16 vCPUs (Intel Xeon).", "RPBE single points on 4 structures in the DFT code, with a search for lower electronic states (77 atoms): 116 s on 16 vCPUs (AMD EPYC).", "HSE06-D3(BJ) single points on 4 structures in the DFT code, with a search for lower electronic states (77 atoms): 52 s on one H200.", "ωB97M-V single points on 4 structures in the DFT code, with a search for lower electronic states (77 atoms): 152 s on one H200.", "r²SCAN+rVV10 force constants by finite differences in the DFT code, 5 runs (72 to 77 atoms): 178 to 649 s each on 16 vCPUs (AMD EPYC, Intel Xeon).", "r²SCAN+rVV10 force constants by finite differences in the DFT code, 2 runs (2 to 5 atoms): 25 to 98 s each on 8 vCPUs (AMD EPYC).", "single points of a molecule or a capped cluster in HSE06-D3(BJ), ωB97M-V, r²SCAN+rVV10, in a triple-zeta basis, in the DFT code, 7 runs (2 to 19 atoms): 3 to 16 s each on 8 vCPUs (AMD EPYC, Intel Xeon).", "CCSD(T) of a molecule or a capped cluster in a triple-zeta basis, with MP2 in a quadruple-zeta one, in the DFT code, 4 runs (2 to 17 atoms): 4 to 112 s each on 8 vCPUs (AMD EPYC, Intel Xeon).", "CCSD(T) of a molecule or a capped cluster in a triple-zeta basis, with MP2 in a quadruple-zeta one, in the DFT code, 3 runs (19 atoms): 43 to 91 s each on 16 vCPUs (AMD EPYC, Intel Xeon)."]}